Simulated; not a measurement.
{"formula": "CsTlCaCl6", "space_group": "P312", "property": "Bader charges", "method": {"name": "r²SCAN+rVV10, with Bader's analysis of the density", "program": "our DFT code", "known_error": "In our tests on over 100 crystals, our DFT code's and VASP's mean charges of an element differed by 0.01 e in the median, and by about 0.3 e at most, in perchlorates, where our DFT code's match a calculation with all the electrons."}, "notes": ["A Bader charge is not an oxidation state: in a salt it's usually smaller, and in an alloy it also counts how the atoms share the space.", "Our own script averages the atoms' charges, and gives any maximum of the density on a bond between two like atoms of a non-metal or metalloid to those atoms.", "The values leave out spin–orbit coupling.", "The remaining notes are on the crystal's structure and ground state.", "The gap of a halide in r²SCAN+rVV10 is typically 25 to 35% too narrow, by our tests."], "structure": {"cell": {"a": 6.939, "c": 7.551}, "sites": [["Cs", "1a", 0, 0, 0], ["Tl", "1d", "1/3", "2/3", 0.5], ["Ca", "1f", "2/3", "1/3", 0.5], ["Cl", "6l", 0.0132, 0.3801, 0.2977]], "relaxed_in": "r²SCAN+rVV10", "starting_structure": "a calculated one from the Alexandria database"}, "values": {"mean_charges_e": {"Cs": 0.9, "Tl": 1.41, "Ca": 1.6, "Cl": -0.65}, "mean_basin_volumes_Å3": {"Cs": 39.4, "Tl": 17.7, "Ca": 13.1, "Cl": 34.9}}, "ground_state": {"method": "r²SCAN+rVV10", "program": "our DFT code", "energy_above_hull_meV_per_atom": 45, "magnetic_order": "none"}, "notes_on_the_results": {"notes": ["The basins leave out 11% of the cell, where the density is under 0.001 electrons per bohr³."]}, "run_times": {"this_property": ["Our DFT code, r²SCAN+rVV10 single point with Bader charges (9 atoms, 150 k-points): 37 s on 4 vCPUs (Intel Xeon)."]}}